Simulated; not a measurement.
{"subject": "Diffusion of Rh along the coincidence interface of Ir(111) with Ti-terminated TiN(111)", "series": ["Solutes and the host's own atoms diffusing along the coincidence interface of Ir(111) with Ti-terminated TiN(111), in which the moving element changes", "Diffusion of Rh along interfaces of Ir (fcc), in which the liner or cap changes"], "method": "Plane-wave PAW r²SCAN, at a cutoff of 570 eV, with no spin–orbit coupling, zero-point energy, tunnelling or entropy. The periodic cell has 187 sites and one defect, 10.9 Å from its images. Its size is fixed, as are the atoms at its second interface, 13.4 Å away through the Ir and 9.4 Å on the other side. The perfect crystal's cell has 108 sites, and meshes that are about as dense. A learned potential proposed the defect's forms and the hops between them, some of several atoms at once, from 4.5 Å into the Ir, where heights are negative, to 1.0 Å beyond the interface. The guest wasn't tried on the sites of the TiN or inside that, where it may lie lower. An optimiser of ours then relaxed on r²SCAN's forces the forms that might be lowest, and the forms and saddles of the lowest routes, aiming at 0.03 eV/Å, on 4 k-points and with a Gaussian smearing of 0.25 eV. Those runs had no spin. It passed by those of the host's hops that the potential, corrected by the case's DFT results, put about 0.3 eV or more under their route's top. Hops in which atoms pass from site to site in a ring round the cell were left out. Each relaxed hop was traced from end to end, in steps that move no atom by more than about 1 Å, so a short one may have no points but its ends and its top. No frequencies were calculated. Each energy is a single point on 25 k-points, with a search for lower electronic states, extrapolated from a smearing of 0.15 eV. There the program solves a few k-points and interpolates to the rest, and the search's trials take a coarser mesh. The other methods are such single points on r²SCAN's deciding structures, on 25 k-points, scaled to their own volume of Ir: PBEsol (480 eV, lengths × 0.9959) and RPBE (480 eV, lengths × 1.011). Lengths, charges and moments are r²SCAN's. A route is a chain of hops that carries Rh on without end, at least partly along the named direction, and its migration barrier is its highest point over that defect's lowest form. A guest and its vacancy or extra atom travel together, within about half the cell's width, so routes on which they part are left out. Each activation energy counts from the lowest state in its own cell, so where the interface binds the mover it can have a higher one than the crystal and still carry more. An activation energy adds the cost of forming that defect from the lowest state of Rh in the same cell, with the host's atoms taken from or given to the perfect crystal.", "known_errors": "In random cases without a gap, a second search, twice as hard and on another potential, changed the easiest direction's value by 0.03 eV on average (2% of the mean value), and by over 0.1 eV in 4 of 32, and the other direction's by 0.02 eV on average (1% of the mean value), and by over 0.1 eV in 3 of 32. In tests, mostly of metals' grain boundaries, a new search in a cell of about twice the area changed the easiest direction's value by 0.15 eV on average (8% of the mean value), and by over 0.1 eV in 7 of 12, and the other direction's by 0.13 eV on average (6% of the mean value), and by over 0.1 eV in 3 of 11. One ordered boundary or interface at 0 K isn't a real one, which is more disordered and has many routes.", "lab_check": "This sort missed its lab check, of activation energies along wires' interfaces. Differences between liners or caps were off by 0.39 eV, or 128% of their measured size. Real liners and caps are often amorphous, and ours are crystals.", "clean_interface": {"method": "r²SCAN", "surface_cells_of_wire_and_partner": [16, 13], "angle_between_their_shortest_lattice_vectors_deg": 13.9, "wire_strain_percent": 0, "partner_principal_strains_percent": [0.8, 0.8], "wire_thickness_A": 13.4, "partner_thickness_A": 9.4, "wire_atoms_in_a_full_layer": 16, "wire_atoms_added_at_the_interface": 0, "wires_outer_layers": [{"atoms": 16, "spacing_from_the_partners_first_layer_A": 2.2}], "pairs_across_the_interface": {"Ir-N": {"shortest_A": 3.36}, "Ir-Ti": {"shortest_A": 2.41, "within_3.61_A": {"pairs_per_nm2": 46.9, "mean_A": 2.88}}}, "work_of_separation_J_m2": 5.85, "work_of_parting_one_layer_within_the_wire_J_m2": 3.65, "found_by": "learned potentials' searches over translations and the number of the wire's atoms, with the lowest forms relaxed in r²SCAN. The orientation and termination were chosen, and the interface was kept sharp."}, "doubts": ["Some of these results are doubtful; see the notes after them."], "in_the_perfect_crystal": [{"defect": "Rh on a site", "searched": {"PET-MAD": {"starts": 5, "forms": 1}, "r²SCAN": {"forms": 1}}, "forms": [{"form": "A", "Rh": {"neighbours_A": {"Ir": [2.72, 2.72, 2.72, 2.72, 2.72, 2.72, 2.72, 2.72, 2.72, 2.72, 2.72, 2.72]}, "next_atom_beyond_those_A": 3.84, "Voronoi_volume_A3": 14.2, "from_the_nearest_Ir_site_A": 0.0, "Bader_charge_e": 0.13}, "over_the_lowest_form_eV": {"r²SCAN": 0.0}}], "lowest_form_over_the_lowest_state_of_Rh_here_eV": {"r²SCAN": 0.0, "PBEsol": 0.0, "RPBE": 0.0}}, {"defect": "Rh in place of Ir, with one Ir vacancy", "searched": {"PET-MAD": {"starts": 20, "forms": 6, "paths": 17}, "r²SCAN": {"forms": 8, "paths": 2, "further_tops_looked_at": 3}}, "forms": [{"form": "A", "Rh": {"neighbours_A": {"Ir": [2.72, 2.72, 2.72, 2.72, 2.72, 2.72, 2.72, 2.72, 2.73, 2.73, 2.74, 2.74]}, "next_atom_beyond_those_A": 3.84, "Voronoi_volume_A3": 14.3, "from_the_nearest_Ir_site_A": 0.0, "Bader_charge_e": 0.13}, "emptiest_Ir_site_before_it_was_emptied": {"neighbours_A": {"Ir": [2.72, 2.72, 2.72, 2.72, 2.72, 2.72, 2.72, 2.72, 2.72, 2.72, 2.72, 2.72]}, "next_atom_beyond_those_A": 3.84, "Voronoi_volume_A3": 14.2}, "nearest_atom_to_that_site_now_A": 2.67, "Rh_to_that_A": 4.7, "over_the_lowest_form_eV": {"r²SCAN": 0.0}}, {"form": "B", "Rh": {"neighbours_A": {"Ir": [2.72, 2.72, 2.72, 2.72, 2.72, 2.72, 2.72, 2.72, 2.72, 2.72, 2.72, 2.72]}, "next_atom_beyond_those_A": 3.84, "Voronoi_volume_A3": 14.2, "from_the_nearest_Ir_site_A": 0.0, "Bader_charge_e": 0.14}, "emptiest_Ir_site_before_it_was_emptied": {"neighbours_A": {"Ir": [2.72, 2.72, 2.72, 2.72, 2.72, 2.72, 2.72, 2.72, 2.72, 2.72, 2.72, 2.72]}, "next_atom_beyond_those_A": 3.84, "Voronoi_volume_A3": 14.2}, "nearest_atom_to_that_site_now_A": 2.68, "Rh_to_that_A": 6.66, "over_the_lowest_form_eV": {"r²SCAN": 0.02}}, {"form": "C", "Rh": {"neighbours_A": {"Ir": [2.68, 2.68, 2.68, 2.68, 2.7, 2.7, 2.74, 2.74, 2.74, 2.74, 2.77]}, "next_atom_beyond_those_A": 3.77, "Voronoi_volume_A3": 15.3, "from_the_nearest_Ir_site_A": 0.05, "Bader_charge_e": 0.14}, "emptiest_Ir_site_before_it_was_emptied": {"neighbours_A": {"Ir": [2.72, 2.72, 2.72, 2.72, 2.72, 2.72, 2.72, 2.72, 2.72, 2.72, 2.72, 2.72]}, "next_atom_beyond_those_A": 3.84, "Voronoi_volume_A3": 14.2}, "nearest_atom_to_that_site_now_A": 2.67, "Rh_to_that_A": 2.67, "over_the_lowest_form_eV": {"r²SCAN": 0.05}}, {"form": "D", "Rh": {"neighbours_A": {"Ir": [2.7, 2.7, 2.7, 2.71, 2.72, 2.72, 2.72, 2.72, 2.74, 2.74, 2.74, 2.74]}, "next_atom_beyond_those_A": 3.83, "Voronoi_volume_A3": 14.2, "from_the_nearest_Ir_site_A": 0.02, "Bader_charge_e": 0.12}, "emptiest_Ir_site_before_it_was_emptied": {"neighbours_A": {"Ir": [2.72, 2.72, 2.72, 2.72, 2.72, 2.72, 2.72, 2.72, 2.72, 2.72, 2.72, 2.72]}, "next_atom_beyond_those_A": 3.84, "Voronoi_volume_A3": 14.2}, "nearest_atom_to_that_site_now_A": 2.68, "Rh_to_that_A": 3.82, "over_the_lowest_form_eV": {"r²SCAN": 0.05}}, {"form": "E", "Rh": {"neighbours_A": {"Ir": [2.72, 2.72, 2.72, 2.72, 2.72, 2.72, 2.72, 2.72, 2.73, 2.73, 2.73, 2.73]}, "next_atom_beyond_those_A": 3.84, "Voronoi_volume_A3": 14.3, "from_the_nearest_Ir_site_A": 0.0, "Bader_charge_e": 0.14}, "emptiest_Ir_site_before_it_was_emptied": {"neighbours_A": {"Ir": [2.72, 2.72, 2.72, 2.72, 2.72, 2.72, 2.72, 2.72, 2.72, 2.72, 2.72, 2.72]}, "next_atom_beyond_those_A": 3.84, "Voronoi_volume_A3": 14.2}, "nearest_atom_to_that_site_now_A": 2.68, "Rh_to_that_A": 8.16, "over_the_lowest_form_eV": {"r²SCAN": 0.05}}], "lowest_form_over_the_lowest_state_of_Rh_here_eV": {"r²SCAN": 1.66, "PBEsol": 1.9, "RPBE": 1.57}, "main_hops": [{"hop": 1, "between_forms": ["C", "C"], "atoms_that_move_A": [["Rh", 2.61]], "Rh_at_the_top": {"neighbours_A": {"Ir": [2.49, 2.49, 2.49, 2.49, 2.92, 2.92, 2.93, 2.93]}, "next_atom_beyond_those_A": 3.58, "Voronoi_volume_A3": 17.7, "Bader_charge_e": 0.2}, "top_over_its_two_ends_eV": {"r²SCAN": [2.26, 2.26]}, "top_over_the_lowest_form_eV": {"r²SCAN": 2.31}}, {"hop": 2, "between_forms": ["C", "D"], "atoms_that_move_A": [["Ir", 2.63]], "Ir_at_the_top": {"neighbours_A": {"Ir": [2.48, 2.49, 2.49, 2.49, 2.88, 2.9, 2.93], "Rh": [2.91]}, "next_atom_beyond_those_A": 3.58, "Voronoi_volume_A3": 17.7, "Bader_charge_e": 0.08}, "top_over_its_two_ends_eV": {"r²SCAN": [2.62, 2.62]}, "top_over_the_lowest_form_eV": {"r²SCAN": 2.67}}], "lowest_route_in_any_direction": {"hops_in_a_repeat": 7, "repeat_A": 2.72, "highest_hop": 2, "migration_barrier_eV": {"r²SCAN": 2.67, "PBEsol": 2.81, "RPBE": 2.49}}}, {"defect": "Rh as an interstitial, or on a site beside an interstitial Ir atom", "not_calculated": "The learned potential put this defect's forms, and any routes that it found, over 1 eV above another's."}], "at_the_interface": [{"defect": "Rh on a site", "searched": {"PET-MAD": {"starts": 28, "forms": 12}, "r²SCAN": {"forms": 10}}, "forms": [{"form": "A", "Rh": {"height_A": -3.43, "neighbours_A": {"Ir": [2.67, 2.67, 2.68, 2.69, 2.69, 2.69, 2.73, 2.73, 2.73, 2.74, 2.75, 2.75]}, "next_atom_beyond_those_A": 3.8, "Voronoi_volume_A3": 14.1, "from_the_nearest_Ir_site_A": 0.01, "Bader_charge_e": 0.12}, "over_the_lowest_form_eV": {"r²SCAN": 0.0}}, {"form": "B", "Rh": {"height_A": -3.35, "neighbours_A": {"Ir": [2.69, 2.7, 2.71, 2.71, 2.72, 2.72, 2.73, 2.73, 2.74, 2.76, 2.8, 2.82]}, "next_atom_beyond_those_A": 3.79, "Voronoi_volume_A3": 14.5, "from_the_nearest_Ir_site_A": 0.01, "Bader_charge_e": 0.13}, "over_the_lowest_form_eV": {"r²SCAN": 0.03}}, {"form": "C", "Rh": {"height_A": -1.08, "neighbours_A": {"Ti": [2.38, 3.08, 3.15], "Ir": [2.65, 2.7, 2.72, 2.74, 2.75, 2.76, 2.76, 2.76, 2.81]}, "next_atom_beyond_those_A": 3.64, "Voronoi_volume_A3": 14.7, "from_the_nearest_Ir_site_A": 0.03, "Bader_charge_e": -0.33}, "over_the_lowest_form_eV": {"r²SCAN": 0.09}}], "lowest_form_over_the_lowest_state_of_Rh_here_eV": {"r²SCAN": 0.0, "PBEsol": 0.0, "RPBE": 0.0}}, {"defect": "Rh in place of Ir, with one Ir vacancy", "searched": {"PET-MAD": {"starts": 292, "forms": 276, "paths": 690}, "r²SCAN": {"forms": 61, "paths": 9, "further_tops_looked_at": 14}}, "forms": [{"form": "A", "Rh": {"height_A": -3.35, "neighbours_A": {"Ir": [2.69, 2.7, 2.71, 2.71, 2.71, 2.72, 2.72, 2.73, 2.73, 2.75, 2.79, 2.8]}, "next_atom_beyond_those_A": 3.82, "Voronoi_volume_A3": 14.4, "from_the_nearest_Ir_site_A": 0.01, "Bader_charge_e": 0.13}, "emptiest_Ir_site_before_it_was_emptied": {"height_A": -3.42, "neighbours_A": {"Ir": [2.68, 2.68, 2.68, 2.69, 2.69, 2.69, 2.72, 2.72, 2.72, 2.74, 2.74, 2.74]}, "next_atom_beyond_those_A": 3.82, "Voronoi_volume_A3": 14.0}, "nearest_atom_to_that_site_now_A": 2.55, "Rh_to_that_A": 4.72, "over_the_lowest_form_eV": {"r²SCAN": 0.0}}, {"form": "B", "Rh": {"height_A": -3.35, "neighbours_A": {"Ir": [2.69, 2.7, 2.71, 2.72, 2.72, 2.72, 2.73, 2.74, 2.75, 2.77, 2.79, 2.79]}, "next_atom_beyond_those_A": 3.81, "Voronoi_volume_A3": 14.5, "from_the_nearest_Ir_site_A": 0.01, "Bader_charge_e": 0.12}, "emptiest_Ir_site_before_it_was_emptied": {"height_A": -3.42, "neighbours_A": {"Ir": [2.68, 2.68, 2.68, 2.69, 2.69, 2.69, 2.72, 2.72, 2.72, 2.74, 2.74, 2.74]}, "next_atom_beyond_those_A": 3.82, "Voronoi_volume_A3": 14.0}, "nearest_atom_to_that_site_now_A": 2.55, "Rh_to_that_A": 4.71, "over_the_lowest_form_eV": {"r²SCAN": 0.01}}, {"form": "C", "Rh": {"height_A": -3.39, "neighbours_A": {"Ir": [2.62, 2.67, 2.68, 2.69, 2.7, 2.72, 2.73, 2.74, 2.76, 2.78, 2.79]}, "next_atom_beyond_those_A": 3.74, "Voronoi_volume_A3": 15.1, "from_the_nearest_Ir_site_A": 0.01, "Bader_charge_e": 0.12}, "emptiest_Ir_site_before_it_was_emptied": {"height_A": -3.42, "neighbours_A": {"Ir": [2.68, 2.68, 2.68, 2.69, 2.69, 2.69, 2.72, 2.72, 2.72, 2.74, 2.74, 2.74]}, "next_atom_beyond_those_A": 3.82, "Voronoi_volume_A3": 14.0}, "nearest_atom_to_that_site_now_A": 2.55, "Rh_to_that_A": 2.74, "over_the_lowest_form_eV": {"r²SCAN": 0.04}}, {"form": "D", "Rh": {"height_A": -3.36, "neighbours_A": {"Ir": [2.69, 2.7, 2.72, 2.72, 2.72, 2.72, 2.73, 2.74, 2.74, 2.74, 2.75, 2.76]}, "next_atom_beyond_those_A": 3.76, "Voronoi_volume_A3": 14.3, "from_the_nearest_Ir_site_A": 0.06, "Bader_charge_e": 0.12}, "emptiest_Ir_site_before_it_was_emptied": {"height_A": -1.22, "neighbours_A": {"Ti": [2.41], "Ir": [2.67, 2.67, 2.67, 2.69, 2.69, 2.7, 2.72, 2.73, 2.74]}, "next_atom_beyond_those_A": 3.47, "Voronoi_volume_A3": 14.5}, "nearest_atom_to_that_site_now_A": 2.15, "Rh_to_that_A": 4.67, "over_the_lowest_form_eV": {"r²SCAN": 0.06}}, {"form": "E", "Rh": {"height_A": -3.44, "neighbours_A": {"Ir": [2.64, 2.65, 2.66, 2.66, 2.68, 2.69, 2.73, 2.73, 2.74, 2.74, 2.74]}, "next_atom_beyond_those_A": 3.77, "Voronoi_volume_A3": 14.8, "from_the_nearest_Ir_site_A": 0.03, "Bader_charge_e": 0.12}, "emptiest_Ir_site_before_it_was_emptied": {"height_A": -3.39, "neighbours_A": {"Ir": [2.67, 2.68, 2.69, 2.7, 2.71, 2.71, 2.72, 2.74, 2.74, 2.74, 2.78, 2.8]}, "next_atom_beyond_those_A": 3.8, "Voronoi_volume_A3": 14.3}, "nearest_atom_to_that_site_now_A": 2.48, "Rh_to_that_A": 2.73, "over_the_lowest_form_eV": {"r²SCAN": 0.23}}, {"form": "F", "Rh": {"height_A": -3.38, "neighbours_A": {"Ir": [2.67, 2.68, 2.69, 2.72, 2.72, 2.72, 2.72, 2.74, 2.75, 2.75, 2.76]}, "next_atom_beyond_those_A": 3.75, "Voronoi_volume_A3": 15.5, "from_the_nearest_Ir_site_A": 0.01, "Bader_charge_e": 0.12}, "emptiest_Ir_site_before_it_was_emptied": {"height_A": -3.35, "neighbours_A": {"Ir": [2.69, 2.7, 2.7, 2.71, 2.71, 2.72, 2.73, 2.73, 2.74, 2.76, 2.79, 2.81]}, "next_atom_beyond_those_A": 3.8, "Voronoi_volume_A3": 14.4}, "nearest_atom_to_that_site_now_A": 2.62, "Rh_to_that_A": 2.7, "over_the_lowest_form_eV": {"r²SCAN": 0.46}}, {"form": "G", "Rh": {"height_A": -3.36, "neighbours_A": {"Ir": [2.67, 2.67, 2.7, 2.7, 2.71, 2.71, 2.71, 2.73, 2.73, 2.74, 2.75]}, "next_atom_beyond_those_A": 3.75, "Voronoi_volume_A3": 15.1, "from_the_nearest_Ir_site_A": 0.06, "Bader_charge_e": 0.12}, "emptiest_Ir_site_before_it_was_emptied": {"height_A": -1.09, "neighbours_A": {"Ti": [2.52, 2.83], "Ir": [2.65, 2.7, 2.71, 2.73, 2.75, 2.76, 2.76, 2.79, 2.82]}, "next_atom_beyond_those_A": 3.17, "Voronoi_volume_A3": 14.7}, "nearest_atom_to_that_site_now_A": 2.41, "Rh_to_that_A": 2.74, "over_the_lowest_form_eV": {"r²SCAN": 0.82}}], "lowest_form_over_the_lowest_state_of_Rh_here_eV": {"r²SCAN": 1.2, "PBEsol": 1.49, "RPBE": 1.14}, "main_hops": [{"hop": 1, "between_forms": ["one that isn't listed", "one that isn't listed"], "atoms_that_move_A": [["Rh", 2.66]], "Rh_at_the_top": {"height_A": -3.33, "neighbours_A": {"Ir": [2.49, 2.49, 2.54, 2.57]}, "next_atom_beyond_those_A": 2.91, "Voronoi_volume_A3": 18.2, "Bader_charge_e": 0.16}, "top_over_the_lowest_form_eV": {"r²SCAN": 2.48}}, {"hop": 2, "between_forms": ["C", "E"], "atoms_that_move_A": [["Rh", 2.73]], "Rh_at_the_top": {"height_A": -3.4, "neighbours_A": {"Ir": [2.45, 2.49, 2.54, 2.55, 2.77, 2.87, 2.9, 2.96]}, "next_atom_beyond_those_A": 3.42, "Voronoi_volume_A3": 17.6, "Bader_charge_e": 0.16}, "top_over_its_two_ends_eV": {"r²SCAN": [2.44, 2.25]}, "top_over_the_lowest_form_eV": {"r²SCAN": 2.48}}, {"hop": 3, "between_forms": ["one that isn't listed", "one that isn't listed"], "atoms_that_move_A": [["Ir", 2.79]], "Ir_at_the_top": {"height_A": -2.28, "neighbours_A": {"Ir": [2.51, 2.52, 2.55, 2.57, 2.79, 2.84, 2.87, 3.01]}, "next_atom_beyond_those_A": 3.3, "Voronoi_volume_A3": 17.6, "Bader_charge_e": -0.04}, "top_over_the_lowest_form_eV": {"r²SCAN": 2.52}}, {"hop": 4, "between_forms": ["F", "G"], "atoms_that_move_A": [["Ir", 2.82]], "Ir_at_the_top": {"height_A": -2.29, "neighbours_A": {"Ir": [2.51, 2.52, 2.55, 2.79, 2.84, 2.87, 3.03], "Rh": [2.56]}, "next_atom_beyond_those_A": 3.3, "Voronoi_volume_A3": 17.6, "Bader_charge_e": -0.04}, "top_over_its_two_ends_eV": {"r²SCAN": [2.14, 1.78]}, "top_over_the_lowest_form_eV": {"r²SCAN": 2.6}}], "lowest_route_along_[-101]": {"hops_in_a_repeat": 19, "repeat_A": {"[-101]": 5.44, "[1-21]": 9.42}, "highest_hop": 4, "migration_barrier_eV": {"r²SCAN": 2.6, "PBEsol": 2.6, "RPBE": 2.41}}, "lowest_route_along_[1-21]": {"hops_in_a_repeat": 19, "repeat_A": {"[-101]": 5.44, "[1-21]": 9.42}, "highest_hop": 4, "migration_barrier_eV": {"r²SCAN": 2.6, "PBEsol": 2.6, "RPBE": 2.41}}}, {"defect": "Rh as an interstitial, or on a site beside an interstitial Ir atom", "not_calculated": "The learned potential put this defect's forms, and any routes that it found, over 1 eV above another's."}], "result": {"in the perfect crystal": {"carried_in_r²SCAN_by": "Rh in place of Ir, with one Ir vacancy", "activation_energy_eV": {"r²SCAN": 4.33, "PBEsol": 4.71, "RPBE": 4.06}}, "along [-101]": {"carried_in_r²SCAN_by": "Rh in place of Ir, with one Ir vacancy", "activation_energy_eV": {"r²SCAN": 3.8, "PBEsol": 4.08, "RPBE": 3.55}}, "along [1-21]": {"carried_in_r²SCAN_by": "Rh in place of Ir, with one Ir vacancy", "activation_energy_eV": {"r²SCAN": 3.8, "PBEsol": 4.08, "RPBE": 3.55}}, "segregation_energy_eV_negative_if_bound": {"r²SCAN": -0.04, "PBEsol": -0.04, "RPBE": -0.03}, "easiest_top_over_the_lowest_state_in_the_perfect_crystal_eV": {"r²SCAN": 3.76, "PBEsol": 4.05, "RPBE": 3.52}, "easiest_direction_less_the_perfect_crystal_eV": {"r²SCAN": -0.53, "PBEsol": -0.62, "RPBE": -0.51}, "agreement": "The methods agree on the sign. In r²SCAN, PBEsol and RPBE the activation energy is lower along the interface. They span 0.11 eV, or 18% of the largest.", "with_the_segregation_energy_counted": {"about": "That difference plus the segregation energy is the change in the activation energy of the flux of Rh, while it's dilute and in equilibrium with the perfect crystal. A strongly bound one soon fills its sites, and then gains less.", "easiest_direction_less_the_perfect_crystal_eV": {"r²SCAN": -0.57, "PBEsol": -0.66, "RPBE": -0.54}, "agreement": "The methods agree on the sign. In r²SCAN, PBEsol and RPBE that flux has a lower activation energy along the interface. They span 0.12 eV, or 18% of the largest."}, "log10_rates": {"about": "The common logarithm of (kT/h) exp(−E/kT), per second, with that activation energy as E. The prefactor is assumed, and entropies and correlation are left out, so it may be off by a few powers of ten.", "at_100_C": {"easiest direction": {"r²SCAN": -38.4, "PBEsol": -42.2, "RPBE": -35.1, "spread": 7.1}, "perfect crystal": {"r²SCAN": -45.6, "PBEsol": -50.7, "RPBE": -41.9, "spread": 8.8}}, "at_400_C": {"easiest direction": {"r²SCAN": -15.3, "PBEsol": -17.4, "RPBE": -13.4, "spread": 4.0}, "perfect crystal": {"r²SCAN": -19.3, "PBEsol": -22.1, "RPBE": -17.2, "spread": 4.9}}}}, "structures": {"of": "Rh in place of Ir, with one Ir vacancy, at the interface, relaxed in r²SCAN", "cell_A": [[10.8748, 0.0, 0.0], [-5.4374, 9.4178, 0.0], [5.4374, -3.1393, 22.7769]], "interface_at_z_A": 11.39, "symbols": "N N N N N N N N N N N N N Ti Ti Ti Ti Ti Ti Ti Ti Ti Ti Ti Ti Ti Ir Ir Ir Ir Ir Ir Ir Ir Ir Ir Ir Ir Ir Ir Ir Ir Ti Ti Ti Ti Ti Ti Ti Ti Ti Ti Ti Ti Ti N N N N N N N N N N N N N Ti Ti Ti Ti Ti Ti Ti Ti Ti Ti Ti Ti Ti N N N N N N N N N N N N N Ti Ti Ti Ti Ti Ti Ti Ti Ti Ti Ti Ti Ti Ir Ir Ir Ir Ir Ir Ir Ir Ir Ir Ir Ir Ir Ir Ir Ir Ir Ir Ir Ir Ir Ir Ir Ir Ir Ir Ir Ir Ir Ir Ir Ir Ir Ir Ir Ir Ir Ir Ir Ir Ir Ir Ir Ir Ir Ir Ir Ir Ir Ir Ir Ir Ir Ir Ir Ir Ir Ir Ir Ir Ir Ir Ir Ir Ir Ir Ir Ir Ir Ir Ir Ir Ir Ir Ir Ir Ir Ir Rh", "lowest_form_A": [[10.06, 3.41, 18.51], [12.15, 1.18, 18.54], [2.07, 4.09, 18.52], [14.24, -1.0, 18.51], [4.22, 1.89, 18.58], [4.96, 4.81, 18.58], [-0.0, 6.28, 18.48], [6.3, -0.26, 18.52], [7.12, 2.71, 18.58], [7.94, 5.58, 18.52], [8.32, -2.42, 18.51], [9.21, 0.51, 18.54], [11.26, -1.7, 18.54], [8.82, 2.23, 19.69], [10.87, -0.0, 19.68], [11.68, 2.86, 19.7], [12.95, -2.13, 19.7], [2.96, 0.66, 19.69], [3.66, 3.53, 19.69], [9.62, 5.13, 19.69], [5.07, -1.48, 19.69], [5.98, 1.4, 19.69], [6.66, 4.48, 19.69], [1.62, 5.77, 19.69], [8.0, -0.73, 19.7], [4.53, 6.53, 19.69], [-0.0, 6.28, 21.84], [4.01, -0.76, 21.88], [2.68, 1.65, 21.89], [1.41, 3.98, 21.88], [2.77, 6.32, 21.88], [6.72, -0.77, 21.88], [5.36, 1.6, 22.01], [4.14, 3.97, 22.01], [5.53, 6.27, 21.89], [9.54, -0.8, 21.83], [8.1, 1.49, 21.89], [6.81, 3.85, 22.01], [8.18, 6.21, 21.88], [12.23, -0.75, 21.83], [10.84, 1.55, 21.83], [9.53, 3.86, 21.88], [7.49, 7.19, 12.49], [9.61, 4.92, 12.43], [4.9, -1.38, 12.43], [0.9, 2.88, 12.49], [1.8, 5.85, 12.42], [7.93, -0.67, 12.49], [2.88, 0.73, 12.48], [3.81, 3.64, 12.5], [4.64, 6.55, 12.48], [10.87, -0.01, 12.5], [5.81, 1.48, 12.5], [6.69, 4.28, 12.5], [8.8, 2.12, 12.48], [-1.68, 6.72, 13.57], [0.46, 4.6, 13.57], [1.22, 7.5, 13.56], [2.54, 2.41, 13.67], [3.37, 5.32, 13.66], [9.6, -1.19, 13.64], [4.58, 0.25, 13.66], [5.44, 3.14, 13.71], [6.26, 6.0, 13.68], [12.54, -0.52, 13.64], [7.51, 0.99, 13.68], [8.36, 3.84, 13.66], [10.48, 1.69, 13.64], [7.95, 5.54, 14.83], [10.05, 3.38, 14.84], [0.0, 6.27, 14.76], [12.14, 1.2, 14.86], [2.1, 4.11, 14.83], [2.92, 7.01, 14.84], [3.34, -0.98, 14.84], [4.19, 1.92, 14.86], [5.01, 4.82, 14.86], [11.28, -1.7, 14.87], [6.26, -0.24, 14.83], [7.11, 2.66, 14.86], [9.2, 0.5, 14.87], [9.63, 5.07, 16.06], [11.72, 2.9, 16.08], [1.66, 5.8, 16.06], [2.93, 0.71, 16.1], [3.76, 3.62, 16.11], [4.58, 6.52, 16.1], [5.02, -1.46, 16.06], [5.86, 1.45, 16.11], [6.69, 4.35, 16.11], [12.96, -2.19, 16.08], [7.94, -0.72, 16.08], [8.79, 2.18, 16.1], [10.87, -0.0, 16.09], [8.36, 3.87, 17.34], [10.47, 1.7, 17.31], [0.42, 4.59, 17.32], [12.55, -0.5, 17.31], [2.51, 2.4, 17.33], [3.33, 5.3, 17.34], [9.2, 6.75, 17.32], [4.61, 0.23, 17.34], [5.44, 3.14, 17.38], [6.26, 6.04, 17.33], [6.68, -1.93, 17.32], [7.54, 0.97, 17.33], [9.6, -1.2, 17.31], [-4.07, 8.65, 1.39], [-0.02, 1.57, 1.4], [-1.41, 3.92, 1.41], [-2.72, 6.32, 1.4], [-1.34, 8.67, 1.41], [2.7, 1.57, 1.37], [1.32, 3.9, 1.4], [-0.0, 6.28, 1.45], [1.4, 8.61, 1.4], [5.46, 1.57, 1.37], [4.06, 3.9, 1.37], [2.74, 6.24, 1.41], [4.09, 8.62, 1.39], [8.16, 1.56, 1.37], [6.78, 3.94, 1.37], [5.44, 6.29, 1.37], [-2.72, 7.87, 3.61], [1.35, 0.79, 3.59], [-0.02, 3.14, 3.61], [-1.37, 5.5, 3.62], [0.0, 7.85, 3.62], [4.08, 0.8, 3.6], [2.71, 3.14, 3.6], [1.35, 5.49, 3.62], [2.73, 7.83, 3.61], [6.79, 0.78, 3.6], [5.43, 3.14, 3.6], [4.08, 5.48, 3.6], [5.44, 7.85, 3.59], [9.51, 0.78, 3.59], [8.14, 3.14, 3.6], [6.8, 5.5, 3.6], [-1.35, 7.06, 5.85], [2.72, 0.0, 5.82], [1.35, 2.35, 5.82], [-0.01, 4.72, 5.85], [1.34, 7.05, 5.85], [5.45, -0.01, 5.82], [4.08, 2.35, 5.82], [2.7, 4.7, 5.82], [4.07, 7.06, 5.82], [8.16, 0.0, 5.82], [6.8, 2.36, 5.82], [5.42, 4.7, 5.83], [6.79, 7.07, 5.82], [10.87, 0.0, 5.81], [9.51, 2.36, 5.82], [8.15, 4.73, 5.82], [4.11, -0.75, 8.0], [2.73, 1.56, 8.04], [1.35, 3.88, 8.01], [2.72, 6.24, 8.0], [6.83, -0.77, 8.0], [4.07, 3.9, 8.04], [5.42, 6.26, 8.04], [9.52, -0.8, 8.04], [8.15, 1.59, 8.04], [6.77, 3.95, 8.04], [8.12, 6.31, 8.01], [12.24, -0.76, 8.04], [10.85, 1.57, 8.04], [9.47, 3.94, 8.0], [1.23, 5.52, 10.06], [0.03, 7.75, 10.06], [4.14, 0.78, 10.32], [2.68, 3.1, 10.32], [4.02, 5.44, 10.31], [2.72, 7.77, 10.27], [6.85, 0.77, 10.34], [5.43, 3.14, 10.35], [6.77, 5.55, 10.33], [5.46, 7.87, 10.34], [9.51, 0.76, 10.34], [8.12, 3.2, 10.31], [-1.3, 5.58, 10.07], [-2.66, 7.9, 10.28], [1.33, 0.8, 10.35], [-0.08, 3.17, 10.27], [5.46, 1.58, 8.04]], "top_of_the_easiest_route_A": [[10.06, 3.41, 18.51], [12.15, 1.18, 18.54], [2.07, 4.09, 18.52], [14.24, -1.0, 18.51], [4.22, 1.89, 18.58], [4.96, 4.81, 18.58], [-0.0, 6.28, 18.48], [6.3, -0.26, 18.52], [7.12, 2.71, 18.58], [7.94, 5.58, 18.52], [8.32, -2.42, 18.51], [9.21, 0.51, 18.54], [11.26, -1.7, 18.54], [8.82, 2.23, 19.69], [10.87, -0.0, 19.68], [11.68, 2.86, 19.7], [12.95, -2.13, 19.7], [2.96, 0.66, 19.69], [3.66, 3.53, 19.69], [9.62, 5.13, 19.69], [5.07, -1.48, 19.69], [5.98, 1.4, 19.69], [6.66, 4.48, 19.69], [1.62, 5.77, 19.69], [8.0, -0.73, 19.7], [4.53, 6.53, 19.69], [-0.0, 6.28, 21.84], [4.01, -0.76, 21.88], [2.68, 1.65, 21.89], [1.41, 3.98, 21.88], [2.77, 6.32, 21.88], [6.72, -0.77, 21.88], [5.36, 1.6, 22.01], [4.14, 3.97, 22.01], [5.53, 6.27, 21.89], [9.54, -0.8, 21.83], [8.1, 1.49, 21.89], [6.81, 3.85, 22.01], [8.18, 6.21, 21.88], [12.23, -0.75, 21.83], [10.84, 1.55, 21.83], [9.53, 3.86, 21.88], [7.55, 7.16, 12.42], [9.69, 4.95, 12.5], [4.98, -1.47, 12.48], [0.9, 2.87, 12.54], [1.82, 5.84, 12.49], [7.98, -0.67, 12.5], [2.9, 0.73, 12.34], [3.83, 3.64, 12.52], [4.68, 6.54, 12.47], [10.91, -0.02, 12.54], [5.89, 1.5, 12.49], [6.72, 4.29, 12.5], [8.84, 2.15, 12.51], [-1.66, 6.71, 13.61], [0.5, 4.59, 13.63], [1.26, 7.5, 13.6], [2.57, 2.39, 13.67], [3.4, 5.32, 13.69], [9.62, -1.2, 13.65], [4.62, 0.25, 13.54], [5.47, 3.14, 13.71], [6.29, 6.01, 13.67], [12.59, -0.51, 13.6], [7.54, 1.0, 13.68], [8.4, 3.85, 13.68], [10.5, 1.68, 13.68], [7.97, 5.55, 14.83], [10.07, 3.38, 14.88], [0.03, 6.27, 14.81], [12.17, 1.19, 14.86], [2.13, 4.1, 14.87], [2.95, 7.01, 14.85], [3.36, -0.96, 14.8], [4.21, 1.91, 14.84], [5.04, 4.83, 14.87], [11.31, -1.71, 14.86], [6.28, -0.24, 14.82], [7.13, 2.67, 14.88], [9.22, 0.5, 14.88], [9.64, 5.07, 16.08], [11.74, 2.89, 16.09], [1.69, 5.8, 16.08], [2.96, 0.7, 16.08], [3.78, 3.61, 16.11], [4.61, 6.52, 16.1], [5.03, -1.45, 16.06], [5.87, 1.45, 16.1], [6.7, 4.35, 16.11], [12.98, -2.18, 16.07], [7.95, -0.72, 16.08], [8.8, 2.18, 16.1], [10.89, -0.01, 16.09], [8.37, 3.88, 17.34], [10.48, 1.69, 17.32], [0.43, 4.59, 17.33], [12.56, -0.5, 17.31], [2.52, 2.39, 17.33], [3.34, 5.31, 17.34], [9.2, 6.75, 17.32], [4.62, 0.23, 17.33], [5.44, 3.13, 17.37], [6.26, 6.04, 17.33], [6.69, -1.93, 17.32], [7.55, 0.97, 17.33], [9.62, -1.2, 17.32], [-4.1, 8.66, 1.38], [-0.04, 1.56, 1.38], [-1.42, 3.92, 1.41], [-2.75, 6.33, 1.41], [-1.36, 8.67, 1.4], [2.68, 1.57, 1.37], [1.3, 3.9, 1.4], [-0.02, 6.28, 1.44], [1.38, 8.62, 1.4], [5.44, 1.57, 1.36], [4.04, 3.9, 1.37], [2.72, 6.24, 1.41], [4.08, 8.62, 1.38], [8.14, 1.56, 1.37], [6.75, 3.95, 1.38], [5.42, 6.3, 1.38], [-2.76, 7.88, 3.6], [1.32, 0.8, 3.59], [-0.06, 3.14, 3.6], [-1.41, 5.5, 3.62], [-0.03, 7.86, 3.6], [4.04, 0.81, 3.59], [2.68, 3.14, 3.6], [1.32, 5.48, 3.61], [2.7, 7.84, 3.6], [6.77, 0.79, 3.59], [5.4, 3.14, 3.59], [4.05, 5.49, 3.61], [5.4, 7.86, 3.6], [9.47, 0.79, 3.59], [8.1, 3.14, 3.6], [6.75, 5.51, 3.61], [-1.43, 7.08, 5.78], [2.67, 0.03, 5.8], [1.32, 2.34, 5.84], [-0.06, 4.7, 5.8], [1.32, 7.06, 5.8], [5.41, 0.02, 5.79], [4.02, 2.33, 5.82], [2.66, 4.66, 5.84], [4.03, 7.06, 5.82], [8.13, 0.01, 5.81], [6.74, 2.37, 5.82], [5.37, 4.71, 5.84], [6.73, 7.11, 5.83], [10.84, 0.03, 5.84], [9.46, 2.37, 5.81], [8.08, 4.73, 5.82], [-0.08, 6.26, 7.96], [1.25, 3.9, 8.02], [2.65, 6.22, 8.01], [6.8, -0.79, 7.99], [5.46, 1.56, 8.0], [3.97, 3.82, 8.05], [5.35, 6.28, 8.04], [9.49, -0.8, 8.04], [8.1, 1.58, 8.05], [6.7, 3.94, 8.03], [8.04, 6.32, 7.99], [12.25, -0.64, 8.07], [10.78, 1.61, 8.04], [9.39, 3.96, 8.04], [1.15, 5.51, 10.19], [-0.01, 7.86, 10.13], [3.21, 1.27, 9.1], [2.48, 3.24, 10.48], [3.92, 5.46, 10.31], [2.66, 7.79, 10.28], [6.73, 0.73, 10.3], [5.29, 3.11, 10.32], [6.63, 5.54, 10.3], [5.4, 7.9, 10.36], [9.36, 0.77, 10.39], [8.0, 3.2, 10.34], [-1.52, 5.69, 10.22], [-2.68, 8.19, 10.25], [1.08, 0.9, 10.45], [-0.22, 3.2, 10.32], [4.11, -0.82, 7.93]]}, "notes_on_the_results": {"doubts": ["For Rh in place of Ir, with one Ir vacancy, at the interface: the host can rebuild around it into a structure that is 1.00 eV lower in r²SCAN, at the relaxations' settings. That was set aside, so its forms here are only metastable, and a route through rebuilt ones might have a lower top."]}, "run_times": ["search for forms and paths on the learned potential PET-MAD, 21 runs (107 to 187 atoms): 2 to 2,254 s each on 8 vCPUs (AMD EPYC, Intel Xeon).", "search for forms and paths on the learned potential PET-MAD, 2 runs (186 to 188 atoms): 5,797 to 8,459 s each on 16 vCPUs (Intel Xeon).", "force constants on the learned potential PET-MAD, from which DFT's optimiser starts, 24 runs (186 to 187 atoms): 65 to 503 s each on 8 vCPUs (AMD EPYC, Intel Xeon).", "r²SCAN relaxations of forms, paths and saddles in the DFT code, 25 runs (186 to 187 atoms): 18 to 204 s each on one H100.", "r²SCAN single point, with a search for lower electronic states, in the DFT code, 22 runs (107 to 187 atoms): 42 to 159 s each on one H100.", "PBEsol stresses of the perfect crystal, for its lattice, in the DFT code (1 atoms): 5 s on 16 vCPUs (AMD EPYC).", "PBEsol single point, with a search for lower electronic states, in the DFT code, 9 runs (107 to 187 atoms): 22 to 70 s each on one H100.", "RPBE stresses of the perfect crystal, for its lattice, in the DFT code (1 atoms): 5 s on 16 vCPUs (AMD EPYC).", "RPBE single point, with a search for lower electronic states, in the DFT code, 9 runs (107 to 187 atoms): 22 to 98 s each on one H100.", "r²SCAN single point, with a search for lower electronic states, in the DFT code, 2 runs (108 to 187 atoms): 49 to 126 s each on one H200.", "PBEsol single point, with a search for lower electronic states, in the DFT code, 2 runs (108 to 187 atoms): 20 to 70 s each on one H200.", "RPBE single point, with a search for lower electronic states, in the DFT code, 2 runs (108 to 187 atoms): 27 to 78 s each on one H200.", "r²SCAN relaxations of forms, paths and saddles in the DFT code, 10 runs (107 to 108 atoms): 342 to 1,421 s each on 8 vCPUs (AMD EPYC 9755)."]}